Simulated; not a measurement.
{"formula": "Ba2In2Ge2As", "space_group": "C2/m", "property": "electric field gradients and quadrupole couplings", "method": {"name": "r²SCAN", "program": "dft", "known_error": "In our tests on 74 crystals, 83 quadrupole couplings of various elements lay typically 10% from the measured ones, and within 25% four times in five, though small ones can be far off."}, "notes": ["The gradients are for atoms at rest. Vzz is the tensor's principal value of largest size. A coupling is the size of eQVzz/h, for the isotope's tabulated quadrupole moment Q (Stone, IAEA, INDC(NDS)-0833, 2021).", "Spin–orbit coupling is left out, which can move the gradients at and beside In. In our tests it moved some heavy elements' by next to nothing, and Bi's in Bi₂Se₃ by over half."], "caution": "Some of these results are doubtful; see the notes after them.", "structure": {"cell": {"a": 16.404, "b": 4.25, "c": 6.525, "beta": 107.39}, "sites": [["Ba", "4i", 0.3714, 0, 0.7074], ["In", "4i", 0.1004, 0, 0.7451], ["Ge", "4i", 0.2674, 0, 0.1367], ["As", "2a", 0, 0, 0]], "relaxed_in": "r²SCAN", "starting_structure": "a calculated one from the Alexandria database"}, "values": {"sites": {"Ba": {"Vzz_1e21_V_per_m2": 5.49, "asymmetry": 0.45, "isotope": "137Ba", "quadrupole_coupling_size_MHz": 31.3, "highest_NQR_line_MHz": 16.2}, "In": {"Vzz_1e21_V_per_m2": -10.0, "asymmetry": 0.1, "isotope": "115In", "quadrupole_coupling_size_MHz": 187, "highest_NQR_line_MHz": 31.1}, "Ge": {"Vzz_1e21_V_per_m2": -11.0, "asymmetry": 0.09, "isotope": "73Ge", "quadrupole_coupling_size_MHz": 52.1, "highest_NQR_line_MHz": 8.68}, "As": {"Vzz_1e21_V_per_m2": 19.7, "asymmetry": 0.07, "Vzz_axis": "towards a neighbouring In", "isotope": "75As", "quadrupole_coupling_size_MHz": 148, "highest_NQR_line_MHz": 74.3}}}, "ground_state": {"method": "r²SCAN", "program": "dft", "energy_above_hull_meV_per_atom": 129, "magnetic_order": "none"}, "notes_on_the_results": {"notes": ["By Löwdin's projections, As's p orbital along the axis of Vzz holds 1.11 electrons, and the two across it 1.38 each on average. These counts move charge from anions to cations, so they compare only between sites with like neighbours, and to about 0.03 electron. In our tests such counts followed large changes of a gradient, but not always those of about 10%.", "At Ba, In and Ge, a coarser mesh of k-points may change the gradient by up to a quarter, or by 0.04 × 10²¹ V/m² where it is small."]}, "run_times": {"this_property": ["r²SCAN single point with electric field gradients, 2 runs (7 atoms): 27 s (972 k-points) and 66 s (1,920 k-points) on 16 vCPUs (Intel Xeon).", "r²SCAN single point (7 atoms, 450 k-points): 28 s on 16 vCPUs (Intel Xeon).", "Together these used 32 vCPU-minutes."]}}